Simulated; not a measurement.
{"formula": "SrAu5Sn2", "space_group": "Immm", "property": "relaxed structure and formation energy", "method": {"name": "r²SCAN", "program": "our DFT code", "known_error": "On alloys and other crystals with few anions or none in our tests, it missed measured formation enthalpies by 0.05 eV per atom and volumes by 1.5% on average. Its competing phases and elements may have used any of our builds. Put on one zero, their energies agreed within 0.13 meV per atom in nine of ten, but about one magnetic run in fifty ended in another state."}, "notes": ["A learned potential took the relaxation's first steps, and DFT finished it. No distortion of lower symmetry was looked for, except any that an order of spins or orbitals brings, so the crystal may be unstable against one.", "The values with spin–orbit coupling rest on a further run, with no atom moved. All the others leave it out.", "The hull is built from a list of measured and predicted phases of these elements, in the same method. Most of those were relaxed by a learned potential and then loosely by DFT, which in a few left the potential's cell as it was.", "In our tests the cohesive energies of 22 transition metals missed by 0.4 eV per atom on average, and a compound carries its elements' errors in proportion.", "The states at the Fermi level are averaged over about 0.1 eV.", "A label such as Au1 counts that element's sites, in the structure's order.", "The formation energy is relative to fcc Sr (ferromagnetic in r²SCAN, unlike the real metal; the moments lower that metal by about 8 meV per Sr atom), fcc Au and grey Sn.", "Our list of phases has no other structure of this formula, so none was compared.", "r²SCAN puts grey tin, the reference for Sn, about 0.1 eV per atom too far below white tin, the metal (against the real difference in Mehl et al., arXiv:2010.07168). So a metal's formation energy can be about 0.1 eV too high for each Sn atom, as our fit to measured intermetallics also finds, with a wide scatter. That changes its energy above the hull only where elemental Sn is a competing phase."], "values": {"formation_energy_eV_per_atom": -0.37, "energy_above_hull_meV_per_atom": 35, "cohesive_energy_eV_per_atom": 3.55, "band_gap_eV": 0.0, "states_at_fermi_level_per_eV_per_atom": 0.34, "unenhanced_sommerfeld_coefficient_mJ_per_K2_per_mol_of_atoms": 0.8, "density_g_per_cm3": 11.95, "volume_Å3_per_atom": 22.76, "magnetic_order": "none", "formation_energy_with_spin_orbit_eV_per_atom": -0.369, "band_gap_with_spin_orbit_eV": 0.0, "states_at_fermi_level_with_spin_orbit_per_eV_per_atom": 0.35, "dimensions_of_bonding": 3, "is_polar": false, "nearest_neighbours_Å": {"Au–Sn": 2.67, "Sr–Au": 3.45}, "neighbours": {"Sr": "10 Au (8 at 3.45 and 2 at 3.67 Å) and 4 Sn at 3.62 Å", "Au1": "2 Sn at 2.76 Å, 8 Au at 2.98 Å and 2 Sr at 3.67 Å", "Au2": "3 Sn (1 at 2.67 and 2 at 2.95 Å), 4 Au (2 at 2.84 and 2 at 2.98 Å) and 2 Sr at 3.45 Å", "Sn": "7 Au (2 at 2.67, 1 at 2.76 and 4 at 2.95 Å) and 2 Sr at 3.62 Å"}, "lowest_mixture_of_other_formulas": [{"formula": "SrAu5", "space_group": "P6/mmm", "share_of_atoms": 0.375, "formation_energy_eV_per_atom": -0.482, "structure_is_from": "the Materials Project"}, {"formula": "SrAu3Sn2", "space_group": "C2/m", "share_of_atoms": 0.375, "formation_energy_eV_per_atom": -0.511, "structure_is_by_analogy": true}, {"formula": "AuSn", "space_group": "P6_3/mmc", "share_of_atoms": 0.25, "formation_energy_eV_per_atom": -0.13, "structure_is_from": "the Materials Project"}], "energy_above_that_mixture_meV_per_atom": 35}, "structure": {"cell": {"a": 4.409, "b": 7.331, "c": 11.266}, "sites": [["Sr", "2a", 0, 0, 0], ["Au", "2d", 0.5, 0, 0.5], ["Au", "8l", 0, 0.1937, 0.3741], ["Sn", "4j", 0.5, 0, 0.2547]], "relaxed_in": "r²SCAN", "before_relaxation": {"source": "a calculated one from the Alexandria database", "space_group": "Immm", "cell": {"a": 4.344, "b": 7.432, "c": 11.566}, "sites": [["Sr", "2a", 0, 0, 0], ["Au", "2d", 0.5, 0, 0.5], ["Au", "8l", 0, 0.1972, 0.3756], ["Sn", "4j", 0.5, 0, 0.2554]]}}, "repeats": [{"of": "relaxation and ground state", "report": ["VASP relaxed SrAu₅Sn₂ again in r²SCAN, from our DFT code's structure but with its own starting spins, with VASP's own PAW files and energies of the elements. Our DFT code's values are in brackets.", "It has space group Immm, with a = 4.410 Å (4.409 Å), b = 7.324 Å (7.331 Å), c = 11.286 Å (11.266 Å), and no atom shifted by more than 0.005 Å within the cell.", "Formation energy: −0.370 eV per atom (−0.370).", "Volume: 22.78 Å³ per atom (22.76).", "Gap: 0.00 eV (0.00)."], "run_times": {"this_calculation": ["The learned potential PET-OMat, finite-difference Hessian to precondition DFT's relaxation, 2 runs (8 atoms): 10 to 11 s each on 4 vCPUs (AMD EPYC)."]}}], "notes_on_the_results": {"notes": ["The relaxed crystal is itself among the listed phases, one from Alexandria.", "No lower state came from starting with parallel spins."]}, "run_times": {"relaxation_and_ground_state": ["The learned potential PET-MAD, first guess at the structure, which DFT may not use (8 atoms): 12 s on 4 vCPUs (AMD EPYC).", "Our DFT code, r²SCAN single point, 5 runs (8 atoms): from 10 s (48 k-points, spin-polarised) to 32 s (540 k-points) on 4 vCPUs (AMD EPYC), summing to 84 s.", "Our DFT code, r²SCAN relaxation (8 atoms, 288 k-points, 5 steps): 10 s on 16 vCPUs (AMD EPYC).", "Our DFT code, r²SCAN single point with band energies (8 atoms, 288 k-points, bands at 228 k-points): 15 s on 16 vCPUs (AMD EPYC).", "Our DFT code, r²SCAN single point with density of states (8 atoms, 128 k-points, 1,024-point k-mesh for the density of states): 12 s on 16 vCPUs (AMD EPYC).", "Our DFT code, r²SCAN+SOC single point with density of states (8 atoms, 128 k-points, 1,024-point k-mesh for the density of states): 34 s on 16 vCPUs (AMD EPYC).", "Together these used 25 vCPU-minutes."]}}